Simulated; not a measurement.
{"material": "amorphous Hf₉₃Zr₇ oxide", "nominal_atomic_percent": {"Hf": 31.0, "O": 66.67, "Zr": 2.33}, "how_its_cells_were_made": "The learned potential PET-MAD-S 1.6 cooled 6 melts of about 100 atoms (starting temperature 4200 to 4500 K) at 93 to 290 K/ps, with its pressure corrected to DFT's, to 45% of their starting temperature, and then to 300 K in a few ps. VASP, in r²SCAN+rVV10 without spin, then relaxed each glass's atoms and volume at 0 K. Springs kept the hot anions from pairing. So fast a quench leaves more disorder than a real glass has, and the composition may really crystallise or unmix.", "cell": "Number 4 of 6. One cell's values scatter about the glass's.", "atoms_in_the_cell": {"Hf": 31, "O": 66, "Zr": 2}, "structure": {"method": "A learned potential's quench, last relaxed in r²SCAN+rVV10 by our DFT code.", "cubic_cell_side_angstrom": 10.588, "positions_angstrom": {"Hf": [[0.52, 6.43, 6.39], [3.58, 0.76, 2.34], [8.68, 1.52, 5.38], [0.21, 6.39, 9.62], [0.24, 2.95, 7.83], [8.37, 8.39, 7.78], [5.26, 2.63, 7.86], [8.46, 8.78, 0.98], [3.07, 6.71, 1.07], [3.14, 8.21, 4.62], [0.41, 10.14, 6.75], [5.34, 8.71, 2.17], [6.37, 5.92, 2.94], [0.64, 8.21, 2.33], [3.12, 4.96, 5.61], [0.95, 9.99, 10.23], [10.43, 1.28, 2.66], [5.4, 2.95, 4.51], [8.07, 4.34, 8.05], [8.57, 0.96, 9.04], [3.21, 4.91, 8.92], [8.55, 3.9, 0.66], [6.11, 6.26, 6.24], [7.13, 1.11, 1.96], [3.3, 7.89, 7.75], [1.5, 2.23, 5.05], [8.93, 4.47, 4.34], [4.21, 10.01, 9.89], [1.96, 2.63, 0.18], [5.67, 10.19, 6.85], [4.97, 3.73, 0.87]], "O": [[2.23, 6.77, 9.66], [8.05, 0.1, 0.27], [4.08, 9.67, 3.41], [7.23, 4.9, 9.97], [3.27, 3.12, 4.59], [2.0, 6.4, 4.82], [1.5, 3.8, 9.13], [7.43, 10.2, 8.08], [8.65, 0.53, 3.5], [2.18, 8.73, 1.04], [5.59, 4.07, 2.76], [7.1, 9.67, 2.43], [5.05, 8.77, 8.43], [3.94, 9.39, 6.17], [8.81, 2.23, 1.76], [9.58, 1.22, 7.24], [7.44, 2.87, 4.45], [6.3, 7.82, 3.88], [4.66, 8.13, 0.27], [9.22, 8.25, 2.88], [5.03, 5.01, 4.88], [10.04, 9.86, 8.67], [6.31, 4.32, 7.04], [4.1, 7.12, 2.87], [7.38, 5.73, 4.79], [10.3, 8.08, 0.17], [0.63, 1.35, 9.59], [3.76, 3.89, 7.23], [1.53, 1.41, 6.89], [9.91, 6.02, 4.93], [8.14, 4.92, 2.45], [7.19, 0.11, 5.45], [0.61, 2.75, 1.47], [7.52, 6.41, 7.83], [7.78, 8.11, 9.76], [1.38, 6.43, 2.0], [1.48, 8.93, 3.9], [2.96, 4.71, 0.43], [6.85, 8.31, 6.3], [10.18, 7.43, 7.99], [1.59, 8.39, 6.53], [7.2, 2.32, 8.29], [10.53, 10.21, 1.47], [2.67, 0.6, 0.35], [5.4, 1.46, 3.13], [2.45, 9.45, 8.91], [9.23, 3.02, 9.36], [10.15, 5.05, 7.98], [0.04, 0.6, 5.01], [6.64, 2.62, 0.65], [5.14, 10.55, 1.05], [9.89, 5.26, 0.27], [4.3, 3.19, 9.57], [9.39, 9.05, 6.01], [4.72, 6.25, 8.61], [5.21, 1.61, 6.11], [1.17, 3.97, 6.11], [2.26, 5.97, 7.39], [4.18, 6.93, 6.09], [4.89, 0.7, 8.53], [10.25, 2.85, 4.13], [6.96, 7.34, 1.4], [1.86, 1.16, 3.29], [3.52, 2.61, 1.6], [9.0, 3.47, 6.37], [5.19, 5.74, 0.88]], "Zr": [[6.23, 6.77, 9.94], [7.93, 9.04, 4.4]]}}, "density": {"method": "The volume that VASP's r²SCAN+rVV10 gave after the learned potential's quench.", "known_error": "It was 4% from the measured density (root mean square) in 45 oxide glasses and dense films.", "g_per_cm3": 9.47}, "thermal_conductivity": {"method": "Calculated by the harmonic theory of Allen and Feldman, in r²SCAN+rVV10 without spin, by our plane-wave PAW DFT code. That relaxed the cell's atoms again at its volume, to 0.003 eV/Å, and found its force constants by perturbation theory, at 500 eV and Γ. They were interpolated to 4×4×4 wavevectors, with the long-ranged forces of the Born charges. A mode's diffusivity sums its couplings to the others by the heat flux, and we gave that sum's delta function a Gaussian's standard deviation of 1.2 meV, which is four spacings of the lower half of the modes. The modes have Bose–Einstein statistics, and the structure is frozen at every temperature. Anharmonicity, the long free paths of sound waves, any electrons' heat and a film's interfaces are left out.", "known_error": "It usually reads low, and it failed its check on films. For about 55 bulk oxide glasses at room temperature, it gave a median 0.8 of the measured value, and 0.65 to 1.1 for eight in ten. About a quarter of those were measured as diffusivities, which we multiplied by our own heat capacities. For 19 oxide and nitride films the median was 0.8 too, but that range was 0.5 to 1.6, and it predicted the changes between one laboratory's films no better than assuming none. In–Zn and In–Ga–Zn oxides read 0.45 to 0.75, and no oxide of Hf or Zr could be checked. Other temperatures are nearly unchecked, and the cold values can be much lower still, as Si₃N₄'s was at 100 K.", "at_300_k_w_per_m_k": 0.898, "along_x_y_and_z_at_300_k_w_per_m_k": [0.877, 0.926, 0.892], "by_temperature_w_per_m_k": {"100 K": 0.419, "150 K": 0.592, "200 K": 0.727, "250 K": 0.827, "300 K": 0.898, "400 K": 0.988, "500 K": 1.04, "600 K": 1.07}}, "dielectric_response": {"method": "Perturbation theory in r²SCAN+rVV10 by our DFT code, on a shifted 2×2×2 mesh, with the ions' part from the harmonic modes at Γ. One soft mode can dominate that part in a cell.", "known_error": "These weren't themselves checked against measurements. In 356 oxide cells both constants were a median 2% above those of a method in VASP, whose static constant erred by about 25% against measured oxides. That one was 1.6 to 1.8 times too high for five of nine films with much La or Zr, and only 0.4 to 0.6 of the four highest measured constants, those of Nb₂O₅, SrTa₂O₆, LaLuO₃ and a bismuth borate.", "electronic_dielectric_constant": 4.52, "static_dielectric_constant": 21.5, "mean_born_charges_e": {"Hf": 5.02, "O": -2.51, "Zr": 5.18}}, "notes_on_the_results": {"remarks": ["1 of the 6 melts showed Bragg peaks at first, and ended amorphous only when cooled again, faster."]}, "run_times": ["r²SCAN+rVV10 relaxation, perturbation theory with a field and Allen–Feldman sums in our DFT code (99 atoms): 806 s on 16 vCPUs (AMD EPYC)."]}